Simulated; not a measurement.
{"formula": "BaYMn2O5", "space_group": "P4/nmm", "property": "plasma frequency and Fermi velocity", "method": {"name": "r²SCAN+U (U = 1.7 eV on Mn)", "program": "The DFT code and BoltzTraP2 26.3.1", "known_error": "In our tests on 28 metals, its plasma frequencies missed the measured ones by 13% in the median and were mostly too high, most of all in the magnets Fe and FeSn, at 1.7 and 2.6 times the measured."}, "notes": ["BoltzTraP2 interpolated the bands from 224 irreducible k-points. The sums over the Fermi surface are at 300 K, without spin–orbit coupling. The plasma frequency is Drude's, unscreened. All electrons are taken to have one mean free path λ, which isn't calculated. Correlations that make electrons heavier are left out.", "These figures depend on the U, and this method can leave a real Mott insulator metallic.", "These are the figures of the magnetic order that is given, and can change much with that order.", "The remaining notes are on the crystal's structure and ground state.", "r²SCAN+U can choose the wrong magnetic order, or give one to a crystal that really has none."], "caution": "Some of these results are doubtful; see the notes after them.", "structure": {"origin_choice": 2, "cell": {"a": 5.564, "c": 7.611}, "sites": [["Ba", "2a", 0.75, 0.25, 0], ["Y", "2b", 0.75, 0.25, 0.5], ["Mn", "2c", 0.25, 0.25, 0.2604], ["Mn", "2c", 0.25, 0.25, 0.7253], ["O", "2c", 0.25, 0.25, 0.9952], ["O", "8j", 0.0063, 0.0063, 0.6841]], "relaxed_in": "r²SCAN+U (U = 1.7 eV on Mn)", "starting_structure": "a measured one from the Crystallography Open Database"}, "values": {"plasma_frequency_eV": 1.03, "rms_fermi_velocity_1e5_m_per_s": 2.6, "resistivity_times_mean_free_path_1e-16_ohm_m2": 126, "lowest_plasma_frequency_eV": 0.06, "highest_plasma_frequency_eV": 1.26, "resistivity_times_mean_free_path_along_best_axis_1e-16_ohm_m2": 84.4, "resistivity_times_mean_free_path_along_worst_axis_1e-16_ohm_m2": null}, "ground_state": {"method": "r²SCAN+U", "program": "dft", "energy_above_hull_meV_per_atom": 0, "magnetic_order": "antiferromagnetic", "kind_of_order_is_decided_in_this_method": false}, "notes_on_the_results": {"notes": ["The plasma frequency is 1.26 eV in the ab plane and 0.06 along c, with a root mean square of 1.03. On their own k-mesh, these sums have 0.078 states per eV and atom at the Fermi level.", "The resistivity times λ is 84.4 × 10⁻¹⁶ Ω m² in the ab plane and 36000 along c, with a harmonic mean of 126. A product of over 999 isn't given as a value, since it is only rough, and the k-mesh's noise can make it far too low.", "A plasma frequency under 0.2 eV may be mostly the k-mesh's noise.", "In this method it has few carriers, whose number rests on a slight overlap of the bands, so these figures are only rough.", "The remaining notes are on the crystal's structure and ground state.", "The Mn ions lie on a symmetry axis and, by a rough count from the net moment, may have their d level partly filled, and no run started from a Jahn–Teller distortion that alternates from ion to ion. So r²SCAN+U could have missed a gap that needs such a distortion, or an order of the orbitals or charges.", "The crystal comes out as a metal with its U, which suits insulators: a U favours moments, and an order of charges or orbitals that would open a gap can be missed."]}, "run_times": {"this_property": ["r²SCAN+U single point with band energies, 5 runs (18 atoms, 392 k-points, spin-polarised): from 29 s (bands at 40 k-points) to 87 s (bands at 320 k-points) on 16 vCPUs (AMD EPYC), summing to 4.3 min.", "BoltzTraP2, band interpolation and Boltzmann transport, 3 runs (18 atoms, 4 bands): from 2 s (40 irreducible k-points) to 2 s (224 irreducible k-points) on 4 vCPUs (AMD EPYC), summing to 6 s.", "Together these used 69 vCPU-minutes."]}}